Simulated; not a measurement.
{"material": "amorphous SiO₂/largely crystalline HfO₂ with an oxide layer of 50% Ac and 50% Hg", "family": "dipole layers between amorphous silica and largely crystalline hafnia", "design": {"dopant": "Hg", "codopant": "Ac", "share": 50}, "added_cations_1e14_per_cm2": {"Ac": 3.63, "Hg": 3.63}, "method": "Learned potentials made this structure. NEP89 quenched the two films, and PET-MAD relaxed them, and then, with every mass set to 25 u, melted the middle of the stack at 5000 K, held it at 3200 K for 4.5 ps, cooled it to 1400 K in 9 ps and then to 100 K, and relaxed it. r²SCAN at 500 eV (PAW, Γ point, dipole correction) then relaxed it for up to 12 steps, towards 0.12 eV/Å. Atoms tagged 0 stayed where the potentials put them, and those tagged 2 moved as one body. The undoped stacks' and crystalline oxides' values were calculated beforehand in the DFT code, with the same PAW files. A threshold shift is the vacuum step of a blank, which is the same stack with a layer of HfO₂, less this stack's.", "check_against_measurements": "This method missed its check: for six elements, differences between mean shifts were 0.32 V off, where 0.25 was allowed and predicting no change gives 0.44. That supports a large change's direction, and not its size. The other quantities are unchecked. No measured shift was compared for Ac. No measured shift was compared for Hg.", "limits": "There is no silicon channel, gate metal or fixed charge, and the layer was put at the interface by hand. The potentials have no explicit long-range electrostatics. PET-MAD's energies favour large dipoles more than r²SCAN's do, so it probably exaggerates differences between layers. The slab's free faces can set its gap. The melt's height is fixed by an assumed volume for each oxide, which the added thickness mostly repeats.", "note": "This is one small glass. Its step scatters from glass to glass by 0.6 to 1.2 V, depending on the layer, so only the mean of many is a prediction. A state's shares are as the DFT code divides it among the atoms, and another division would give other shares.", "zero_of_the_shifts": "The blank only adds HfO₂ to HfO₂, which should shift nothing, yet its vacuum step lies 0.26 ± 0.05 V from that of the stack with no layer, for an unknown cause. So the zero of these shifts is unsure by about that much, and those from the blank were mostly more negative than the measured ones.", "r2SCAN": {"vacuum_step_hafnia_less_silica_eV": -2.381, "slab_gap_eV": 2.51, "highest_filled_state_shares": {"Si": 0.03, "O": 0.89, "Hf": 0.0, "Hg": 0.04, "Ac": 0.04}, "lowest_empty_state_shares": {"Si": 0.02, "O": 0.5, "Hf": 0.04, "Hg": 0.44, "Ac": 0.01}, "threshold_shift_V": -0.021, "largest_force_left_eV_per_angstrom": 1.343, "dopants": {"Ac": {"effective_coordination_number": 5.43, "oxygen_bond_angstrom": 2.529, "share_of_its_oxygens_on_Si": 0.64, "share_of_its_oxygens_on_Hf": 0.48}, "Hg": {"effective_coordination_number": 2.33, "oxygen_bond_angstrom": 2.2, "share_of_its_oxygens_on_Si": 0.6, "share_of_its_oxygens_on_Hf": 0.5}}, "Si_O_Si_bridges": 37, "oxygens_on_one_Si": 22, "O_O_bonds": 1}, "structure_from_the_learned_potentials": {"cell_angstrom": [10.5, 10.5, 29.0], "elements": "Si O O O O O Si Si Si O O Si O O O O Si O Si O O Si Si O O O Si O O Si O O Si Si O Si O Si O O Si Si Si O O O O O Si O O O O O O O O O Si O O O Si O Si O Si O O O Si O Hf Hf Hf O O O O O O O O O O O O Hf Hf Hf O O Hf Hf Hf O Hf Hf O Hf Hf O O O O O Hf O O O Hf Hf O Hf O O O Hf O Hf O O O O O O O O Hf O O O O O O Hf Hf Hf O Hf O O O O O Hg O O Ac O O O O O Ac Hg Ac O Hg Hg Ac O", "tags": "111000101110100101011000000101000111100011001001010100101011011010010101222211222112211111121122212121211122111121112212211112222212212122211122111111111111111111", "positions_angstrom": [[9.699, 4.522, 11.153], [9.176, 4.982, 9.654], [9.134, 0.646, 13.321], [1.648, 9.165, 5.475], [3.771, 7.743, 5.097], [7.476, 1.032, 5.738], [6.127, 5.458, 15.33], [8.667, 5.42, 8.151], [3.185, 5.933, 15.483], [9.487, 2.767, 14.246], [6.169, 2.08, 20.048], [5.131, 8.196, 5.884], [9.819, 0.773, 16.09], [7.151, 5.95, 8.031], [3.136, 3.356, 7.04], [5.49, 6.541, 11.328], [9.757, 3.975, 6.128], [8.888, 5.443, 12.163], [4.71, 3.02, 7.012], [0.935, 1.734, 12.538], [2.027, 4.325, 9.177], [0.182, 9.459, 6.091], [2.316, 7.725, 5.793], [6.136, 0.165, 7.76], [9.752, 8.157, 5.753], [8.655, 4.036, 7.317], [6.038, 0.501, 6.2], [3.388, 8.009, 12.275], [9.465, 2.635, 5.323], [2.316, 4.224, 10.768], [4.958, 1.707, 6.074], [1.26, 6.576, 5.374], [10.224, 6.617, 5.938], [3.921, 6.914, 11.231], [2.538, 5.893, 14.028], [9.874, 2.054, 12.771], [0.745, 8.329, 12.105], [5.891, 5.716, 7.042], [1.317, 1.88, 8.342], [0.708, 3.971, 6.846], [5.164, 1.106, 8.988], [6.14, 0.646, 19.26], [0.189, 0.71, 8.5], [9.818, 6.382, 7.51], [5.18, 2.708, 12.948], [0.458, 9.828, 7.667], [9.933, 0.17, 5.375], [3.788, 0.324, 9.144], [9.016, 1.282, 6.091], [3.245, 2.932, 11.095], [6.062, 6.858, 5.868], [0.131, 0.302, 10.028], [9.345, 1.273, 7.712], [4.539, 5.926, 7.934], [3.558, 7.655, 9.773], [2.402, 7.455, 7.403], [7.345, 1.189, 15.266], [9.585, 5.311, 5.2], [8.873, 1.334, 14.874], [3.154, 5.505, 11.235], [4.741, 8.423, 7.455], [3.65, 0.651, 12.336], [4.139, 8.757, 16.586], [5.104, 2.772, 8.556], [4.427, 1.92, 11.749], [5.697, 9.625, 5.377], [1.774, 3.389, 7.911], [9.2, 2.949, 11.565], [5.662, 4.224, 6.442], [4.261, 5.516, 18.526], [3.788, 7.325, 8.21], [5.564, 1.457, 10.597], [4.34, 4.653, 23.463], [7.84, 9.905, 23.482], [6.09, 1.988, 22.367], [7.84, 0.873, 22.089], [2.624, 7.556, 20.158], [4.727, 0.266, 18.557], [6.091, 8.611, 23.851], [4.341, 3.4, 21.878], [7.843, 8.655, 21.896], [5.95, 7.462, 20.299], [0.631, 7.376, 15.318], [6.088, 5.8, 23.896], [6.086, 0.554, 23.903], [6.755, 6.032, 16.682], [2.523, 4.737, 20.111], [2.258, 6.131, 18.631], [1.792, 7.784, 13.71], [6.203, 6.27, 18.696], [0.902, 7.748, 18.055], [4.34, 0.872, 22.081], [0.792, 8.981, 19.69], [0.95, 3.453, 19.781], [4.339, 9.907, 23.478], [0.839, 0.874, 22.082], [0.84, 4.654, 23.469], [7.822, 3.575, 19.656], [4.342, 8.652, 21.895], [4.286, 8.969, 19.813], [7.838, 4.652, 23.467], [0.726, 10.325, 18.011], [2.59, 0.557, 23.899], [7.507, 0.253, 18.471], [4.672, 8.047, 17.994], [0.472, 5.092, 18.739], [2.591, 7.243, 22.376], [9.586, 3.361, 23.842], [9.595, 2.472, 20.185], [6.056, 4.581, 19.934], [4.237, 3.738, 19.663], [0.665, 9.204, 16.246], [9.593, 8.613, 23.852], [7.994, 8.947, 19.843], [8.13, 5.352, 18.934], [4.102, 2.664, 18.015], [7.84, 6.128, 22.083], [9.589, 1.991, 22.371], [2.631, 2.208, 20.163], [9.591, 7.244, 22.377], [2.592, 5.801, 23.896], [2.579, 10.067, 19.761], [6.12, 9.956, 20.376], [9.63, 7.702, 20.279], [0.896, 2.252, 18.19], [2.591, 3.361, 23.834], [0.835, 3.401, 21.885], [9.591, 0.556, 23.903], [2.59, 1.99, 22.365], [7.839, 3.401, 21.882], [3.656, 7.546, 15.579], [9.59, 5.801, 23.897], [0.841, 6.126, 22.082], [7.632, 7.814, 18.318], [0.84, 8.651, 21.895], [9.58, 1.18, 18.234], [0.84, 9.908, 23.478], [6.09, 7.243, 22.375], [6.088, 3.359, 23.836], [2.69, 1.045, 18.118], [1.586, 9.614, 14.511], [4.543, 5.007, 15.562], [4.341, 6.126, 22.078], [2.59, 8.613, 23.849], [6.765, 4.021, 14.92], [1.94, 1.529, 14.324], [2.92, 1.598, 16.077], [9.596, 10.225, 19.793], [5.243, 2.186, 15.594], [9.193, 8.646, 16.298], [6.339, 6.375, 14.029], [2.229, 5.563, 16.707], [5.272, 9.698, 15.891], [8.276, 2.72, 17.94], [9.434, 6.303, 17.146], [9.247, 8.783, 12.233], [6.721, 4.558, 12.508], [2.822, 9.608, 16.973], [7.256, 9.194, 16.112], [6.862, 8.013, 12.076], [2.253, 10.014, 10.827], [0.809, 4.41, 11.368]]}, "structure_after_r2SCAN": {"cell_angstrom": [10.5, 10.5, 29.0], "elements": "Si O O O O O Si Si Si O O Si O O O O Si O Si O O Si Si O O O Si O O Si O O Si Si O Si O Si O O Si Si Si O O O O O Si O O O O O O O O O Si O O O Si O Si O Si O O O Si O Hf Hf Hf O O O O O O O O O O O O Hf Hf Hf O O Hf Hf Hf O Hf Hf O Hf Hf O O O O O Hf O O O Hf Hf O Hf O O O Hf O Hf O O O O O O O O Hf O O O O O O Hf Hf Hf O Hf O O O O O Hg O O Ac O O O O O Ac Hg Ac O Hg Hg Ac O", "tags": "111000101110100101011000000101000111100011001001010100101011011010010101222211222112211111121122212121211122111121112212211112222212212122211122111111111111111111", "positions_angstrom": [[9.828, 4.558, 11.136], [9.162, 5.011, 9.678], [9.362, 0.561, 13.068], [1.648, 9.165, 5.475], [3.771, 7.743, 5.097], [7.476, 1.032, 5.738], [6.159, 5.475, 15.05], [8.667, 5.42, 8.151], [3.219, 5.972, 15.312], [9.698, 2.629, 14.104], [6.474, 2.305, 19.724], [5.131, 8.196, 5.884], [10.058, 0.595, 15.868], [7.151, 5.95, 8.031], [3.136, 3.356, 7.04], [5.624, 6.675, 11.116], [9.757, 3.975, 6.128], [9.065, 5.441, 12.212], [4.71, 3.02, 7.012], [1.114, 1.747, 12.324], [2.066, 4.359, 9.149], [0.182, 9.459, 6.091], [2.316, 7.725, 5.793], [6.136, 0.165, 7.76], [9.752, 8.157, 5.753], [8.655, 4.036, 7.317], [6.038, 0.501, 6.2], [3.516, 7.995, 12.24], [9.465, 2.635, 5.323], [2.432, 4.248, 10.719], [4.958, 1.707, 6.074], [1.26, 6.576, 5.374], [10.224, 6.617, 5.938], [4.058, 6.938, 11.131], [2.341, 5.961, 13.969], [10.045, 2.01, 12.562], [0.779, 8.283, 11.832], [5.891, 5.716, 7.042], [1.317, 1.88, 8.342], [0.708, 3.971, 6.846], [5.211, 1.093, 8.923], [6.437, 0.869, 18.953], [0.189, 0.71, 8.5], [9.818, 6.382, 7.51], [5.358, 2.779, 12.728], [0.458, 9.828, 7.667], [9.933, 0.17, 5.375], [3.801, 0.374, 9.042], [9.016, 1.282, 6.091], [3.351, 2.933, 10.993], [6.062, 6.858, 5.868], [0.092, 0.314, 10.033], [9.345, 1.273, 7.712], [4.539, 5.926, 7.934], [3.53, 7.677, 9.753], [2.402, 7.455, 7.403], [7.611, 0.939, 15.063], [9.585, 5.311, 5.2], [9.127, 1.156, 14.625], [3.312, 5.506, 11.214], [4.741, 8.423, 7.455], [3.802, 0.69, 12.294], [4.343, 8.849, 16.275], [5.104, 2.772, 8.556], [4.552, 1.924, 11.614], [5.697, 9.625, 5.377], [1.774, 3.389, 7.911], [9.339, 2.96, 11.441], [5.662, 4.224, 6.442], [4.46, 5.748, 18.214], [3.788, 7.325, 8.21], [5.674, 1.394, 10.499], [4.641, 4.874, 23.148], [8.141, 10.126, 23.166], [6.391, 2.209, 22.052], [8.141, 1.094, 21.774], [2.902, 7.787, 19.847], [5.034, 0.476, 18.229], [6.393, 8.832, 23.536], [4.642, 3.621, 21.564], [8.145, 8.875, 21.581], [6.379, 7.707, 19.929], [0.356, 7.476, 15.031], [6.389, 6.021, 23.581], [6.388, 0.775, 23.588], [6.849, 6.094, 16.369], [2.784, 4.933, 19.841], [2.475, 6.324, 18.411], [1.848, 7.826, 13.373], [6.406, 6.467, 18.333], [1.146, 7.949, 17.75], [4.641, 1.093, 21.766], [1.073, 9.182, 19.429], [1.22, 3.643, 19.504], [4.641, 10.128, 23.163], [1.141, 1.095, 21.767], [1.141, 4.875, 23.154], [8.092, 3.828, 19.371], [4.644, 8.873, 21.58], [4.576, 9.21, 19.503], [8.14, 4.873, 23.152], [1.014, 10.552, 17.8], [2.891, 0.778, 23.584], [7.808, 0.499, 18.158], [5.002, 8.257, 17.695], [0.654, 5.315, 18.616], [2.893, 7.464, 22.061], [9.888, 3.582, 23.527], [9.874, 2.642, 19.889], [6.296, 4.792, 19.559], [4.496, 3.942, 19.342], [1.037, 9.379, 16.124], [9.894, 8.834, 23.537], [8.273, 9.093, 19.52], [8.353, 5.637, 18.685], [4.352, 2.868, 17.71], [8.142, 6.349, 21.768], [9.89, 2.212, 22.056], [2.919, 2.412, 19.853], [9.893, 7.465, 22.062], [2.893, 6.022, 23.581], [2.876, 10.287, 19.497], [6.423, 10.183, 20.064], [9.899, 7.91, 19.959], [1.15, 2.478, 17.883], [2.892, 3.582, 23.519], [1.137, 3.622, 21.57], [9.892, 0.777, 23.588], [2.891, 2.211, 22.05], [8.141, 3.622, 21.566], [3.684, 7.571, 15.474], [9.891, 6.022, 23.582], [1.143, 6.346, 21.768], [8.016, 8.084, 17.769], [1.142, 8.872, 21.58], [9.859, 1.396, 18.029], [1.141, 10.128, 23.162], [6.392, 7.464, 22.06], [6.39, 3.58, 23.521], [2.976, 1.284, 17.866], [1.8, 9.567, 14.318], [4.562, 5.053, 15.294], [4.643, 6.347, 21.763], [2.891, 8.834, 23.534], [6.832, 4.064, 14.656], [2.145, 1.623, 14.072], [3.056, 1.675, 15.838], [9.847, 10.417, 19.535], [5.414, 2.106, 15.165], [9.803, 8.347, 15.504], [6.261, 6.423, 13.767], [2.243, 5.624, 16.539], [5.381, 9.724, 15.431], [8.688, 3.031, 17.65], [9.712, 6.05, 16.805], [9.242, 8.79, 11.809], [6.801, 4.695, 12.1], [3.073, 9.721, 16.786], [7.491, 9.333, 16.099], [6.802, 8.238, 12.456], [2.324, 10.098, 10.701], [0.939, 4.459, 11.354]]}, "run_times": ["melt and quench of 2 cells with the learned potential PET-MAD, 64 runs (162 atoms): 2,187 to 12,971 s each on 4 vCPUs (AMD EPYC, Intel Xeon).", "r²SCAN relaxation, 117 runs (162 atoms): 395 to 4,771 s each on 16 vCPUs (AMD EPYC, Intel Xeon).", "HSE06 single point (162 atoms): 1,364 s on 16 vCPUs (AMD EPYC)."]}